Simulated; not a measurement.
{"formula": "RbCeZnSe3", "space_group": "Cmcm", "property": "orbital make-up of the electronic states", "method": {"name": "r²SCAN+rVV10, with Löwdin's projections of the states", "program": "our DFT code", "known_error": "In our tests on 61 crystals, our DFT code and VASP agreed within 0.05 eV on a centre and 1 point on a share nine times in ten, but another choice of orbitals often changes a share by 10 to 60% of itself, and typically moves a centre by 0.1 eV, or by 0.3 for an early metal's d and 0.7 for a metal's p."}, "notes": ["Our DFT code projects the states on free atoms' orbitals, made orthogonal by Löwdin's method, and our own script averages over energy, so counts and shares are approximate.", "A shell's centre is the mean energy of the middle 80% of its filled states, over all its element's atoms, and its marks are the means around their 10% and 90% points. Its count includes its share of the bonds, so a formally empty shell has one too.", "In our tests against measurement (in arXiv:1505.05245 and arXiv:2007.11150), r²SCAN put the d states of Zn and Cd 1.6 to 3.2 eV too high.", "Energies are from the valence-band top, and states are counted down to −12 eV, or −17 for Rb 4p, Ce 5d, Zn 3d and Se 4p. A shell may have gaps between its marks, so its centre is a mean and needn't be a level. Weight in a distant band can pull a mark far out, and the centre too.", "The shares of the highest filled and the lowest empty state are means over any states that are degenerate with them. Those within 0.3 eV can differ, since a flatter band nearby can outweigh that state.", "The rest of the states lies in shells that aren't named, such as most elements' outer s, or in no orbital, as between the atoms. Most metals' empty p shells aren't projected on, so their neighbours' counts and shares take in part of that weight.", "The d shell of Ce is wide enough to take in part of the neighbours' states, so its weight in the filled states can be too high.", "These states are calculated without spin–orbit coupling, which would split Ce 4f, Rb 4p and Se 4p.", "The remaining notes are on the crystal's structure and ground state.", "r²SCAN leaves the 4f electron of trivalent Ce at the Fermi level, which can make an insulator a metal. A partly filled 4f shell has several states in r²SCAN, and a calculation can end in one that is up to 0.1 eV per atom above the lowest.", "r²SCAN+rVV10 can choose the wrong magnetic order, or give one to a crystal that really has none."], "caution": "The crystal's structure or ground state is in some doubt; see the notes after the results.", "structure": {"cell": {"a": 4.257, "b": 14.872, "c": 11.316}, "sites": [["Rb", "4c", 0, 0.2572, 0.25], ["Ce", "4a", 0, 0, 0], ["Zn", "4c", 0, 0.5397, 0.25], ["Se", "4c", 0, 0.9402, 0.25], ["Se", "8f", 0, 0.3718, 0.5697]], "relaxed_in": "r²SCAN+rVV10", "starting_structure": "a calculated one from the Open Quantum Materials Database"}, "values": {"filled_shells": {"Rb 4p": {"electrons_per_atom": 6.0, "centre_eV": -11.68, "lower_mark_eV": -11.8, "upper_mark_eV": -11.6}, "Ce 5d": {"electrons_per_atom": 1.8, "centre_eV": null, "lower_mark_eV": null, "upper_mark_eV": -2.5}, "Ce 4f": {"electrons_per_atom": 1.3, "centre_eV": -0.3, "lower_mark_eV": -2.2, "upper_mark_eV": 0.0}, "Zn 3d": {"electrons_per_atom": 10.0, "centre_eV": -7.73, "lower_mark_eV": -7.8, "upper_mark_eV": -7.7}, "Se 4p": {"electrons_per_atom": 4.9, "centre_eV": -2.94, "lower_mark_eV": -4.8, "upper_mark_eV": -1.9}}, "shares_within_0.3_eV_of_the_valence_band_top_percent": {"Ce 4f": 99}, "shares_within_0.3_eV_of_the_conduction_band_bottom_percent": {"Ce 4f": 90, "Ce 5d": 4, "Se 4p": 3, "the rest": 3}, "shares_of_the_highest_filled_state_percent": {"Ce 4f": 100}, "shares_of_the_lowest_empty_state_percent": {"Ce 4f": 94, "Se 4p": 1, "the rest": 5}, "other_spins_edge_below_the_valence_band_top_eV": 1.53, "other_spins_edge_above_the_conduction_band_bottom_eV": 0.12, "top_and_bottom_have_opposite_spins": false}, "ground_state": {"method": "r²SCAN+rVV10", "program": "our DFT code", "energy_above_hull_meV_per_atom": 7, "magnetic_order": "ferromagnetic", "kind_of_order_is_decided_in_this_method": false}, "notes_on_the_results": {"notes": ["Part of Ce 5d lies far down, among the s bands, which pull its lower mark down to −12.5 eV, and can pull its centre too, which comes out at −4.26 eV, so neither is given as a value.", "The highest energy at which Rb 4p holds most of the states is −11.56 eV, and the next band begins 3.70 eV above that.", "The remaining notes are on the crystal's structure and ground state.", "The magnetic order is undecided, since the lowest states are too close to rank with confidence.", "The magnetic order is in doubt, since the runs that ranked the orders may have filled the orbitals differently.", "Beside the open 4f shell of trivalent Ce, the gap in r²SCAN+rVV10 usually opens at the 4f levels, and one of this size was typically a third of HSE06's in our tests."]}, "run_times": {"this_property": ["Our DFT code, r²SCAN+rVV10 single point with density of states (12 atoms, 147 k-points, 980-point k-mesh for the density of states, spin-polarised): 2.5 min on 16 vCPUs (Intel Xeon)."]}}